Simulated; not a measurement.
{"formula": "Ba3Tm4O9", "space_group": "R32", "property": "band gap", "method": {"name": "HSE06, without phonons or spin–orbit coupling", "program": "our DFT code"}, "notes": ["Real 4f levels can lie within the gap, and absorb light below it.", "The remaining notes are on the crystal's structure and ground state.", "A real form can lie above another if it is made at high pressure or temperature. DFT can also misrank two forms, as r²SCAN puts rutile above anatase, and hcp Co above bcc.", "Tm is calculated as trivalent, with its 4f electrons held in the core, so their moment and levels are left out. Its PAW file is pslibrary's, regenerated with an added f projector that was set by agreement with VASP.", "Tm's empty 4f level may really lie below the conduction band, and narrow the gap."], "structure": {"cell": {"a": 6.012, "c": 24.972}, "sites": [["Ba", "3a", 0, 0, 0], ["Ba", "6c", 0, 0, 0.418], ["Tm", "6c", 0, 0, 0.1571], ["Tm", "6c", 0, 0, 0.2819], ["O", "9d", 0.5519, 0, 0], ["O", "18f", 0.0129, 0.4593, 0.4438]], "relaxed_in": "r²SCAN", "starting_structure": "a measured one from the Crystallography Open Database"}, "values": {"band_gap_eV": 4.79, "gap_type": "direct", "valence_top_at": "Γ", "conduction_bottom_at": "Γ", "least_direct_gap_eV": 4.79}, "ground_state": {"method": "r²SCAN", "program": "our DFT code", "energy_above_hull_meV_per_atom": 10, "band_gap_eV": 3.89, "magnetic_order_without_4f_moments": "none"}, "notes_on_the_results": {"notes": ["The remaining notes are on the crystal's structure and ground state.", "The crystal's relaxation began in space group R3 with 16 atoms in the primitive cell, and ended within 0.03 Å of the higher symmetry of space group R32.", "The crystal lies 10 meV per atom above another structure of this formula, one from our own calculations in space group R3."], "on_the_method": {"known_error": "In our tests on crystals other than halides to which it gave 4 to 6 eV, HSE06 missed 14 measured band gaps by 0.4 eV on average, nearly always too narrow, and 28 edges of absorption by as much, either way."}}, "run_times": {"this_property": ["Our DFT code, HSE06 single point with band energies (16 atoms, 25 k-points, bands at 7 k-points): 3.2 min on 16 vCPUs (Intel Xeon)."]}}